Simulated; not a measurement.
{"material": "amorphous Lu₀.₆Si₀.₄O₁.₇ on 4H-SiC", "family": "amorphous insulators on GaN and silicon carbide", "design": {"channel": "4H-SiC", "host": "Lu", "guest": "Si", "share": 0.4, "nitrogen": 0}, "what": "one cell of amorphous Lu₀.₆Si₀.₄O₁.₇", "formula": "Lu24O68Si16", "method": "Quenched from the melt with the learned potential PET-MAD, which also gave the vibrations, and relaxed with its cell in r²SCAN (our DFT code). The gap with vibrations is from one snapshot, so its difference from the gap at rest is noisy. A gap is at Γ. It passes over one filled level for every 20 anions, and up to as many empty ones that are spread over fewer than ten atoms. The optical permittivity is from r²SCAN in VASP.", "check_against_measurements": {"summary": "Barriers for holes were compared with 18 photoemission values from three groups, mostly of simple oxides on GaN. A change of insulator within one group's values was 0.63 eV off, against 1.03 eV for predicting no change, but among the metal oxides alone it was hardly better than predicting no change. Barriers for electrons failed the same check (1.6 eV off, no better than no change), and oxynitrides, the interface's own dipole and the other properties are unchecked.", "properties": {"barrier for holes": {"bar": "missed, with an error in a change of 0.63 eV, where 0.5 was allowed and predicting no change gives 1.03", "least_change_taken_as_resolved": "0.65 eV"}}, "failed": {"barrier for electrons": "an error in a change of 1.63 eV, against a bar of 0.50 and 1.60 for predicting no change"}}, "known_limit": "Against 12 measured cases on GaN and SiC, ten of this method's conduction edges were within about 0.8 eV, as often high as low. MgO's was about 3 eV too low, and that of an oxide of Al and Ti 1.5 eV too high. So a change in the barrier for electrons between insulators was no better than predicting none.", "caveats": ["By our own rule, a cell is partly crystallised if its cations' strongest Bragg peak is over half a perfect crystal's. Glassy ones have 0.15 to 0.4 of it, and some lie between.", "The hybrid's gaps of these glasses can miss those of real films by about 2 eV either way. Silica's is 9.9 eV against a measured 8.9 (Afanas'ev and Stesmans, 2000), and MgO's barriers on GaN are 2.3 eV for holes and 0.1 for electrons, against a measured 1.2 and 2.8 (Supardan and colleagues, 2019)."], "quench_ps": 13.8, "partly_crystallised": false, "density_g_cm3": 6.531, "optical_permittivity_zz": 3.027, "gap_ev": {"r2scan": 4.566, "hse06": 5.718, "dielectric_dependent_pbe0": 7.239, "dielectric_dependent_pbe0_with_vibrations": 6.926}, "cations": {"Lu": {"anions_around": 6.25, "median_bond_angstrom": 2.248}, "Si": {"anions_around": 4.0, "median_bond_angstrom": 1.629}}, "largest_force_left_ev_angstrom": 0.038, "structure_from_learned_potential": {"lattice_angstrom": [[11.345, 0.0, 0.0], [0.0, 11.345, 0.0], [0.0, 0.0, 11.345]], "sites_fractional": [["Si", 0.3403, 0.6177, 0.8457], ["O", 0.8149, 0.8653, 0.9797], ["O", 0.4405, 0.6213, 0.9431], ["Si", 0.8123, 0.7195, 0.4723], ["Lu", 0.0328, 0.7803, 0.5828], ["Si", 0.4352, 0.3633, 0.1675], ["O", 0.5898, 0.7272, 0.1885], ["Lu", 0.979, 0.9136, 0.2938], ["Lu", 0.1039, 0.6128, 0.9492], ["O", 0.2093, 0.5564, 0.578], ["Lu", 0.9925, 0.6051, 0.2986], ["O", 0.2766, 0.0573, 0.6924], ["O", 0.1459, 0.1855, 0.5218], ["Lu", 0.6302, 0.1921, 0.8058], ["Lu", 0.1372, 0.387, 0.5615], ["Lu", 0.4418, 0.0081, 0.001], ["Si", 0.2154, 0.1609, 0.7702], ["O", 0.0405, 0.26, 0.9863], ["Lu", 0.5052, 0.106, 0.2774], ["O", 0.2578, 0.7813, 0.5935], ["O", 0.0102, 0.6502, 0.7468], ["O", 0.5999, 0.4809, 0.5843], ["O", 0.6012, 0.0896, 0.9527], ["Si", 0.0075, 0.1402, 0.9222], ["O", 0.6952, 0.6686, 0.41], ["O", 0.3121, 0.337, 0.485], ["Lu", 0.8742, 0.1772, 0.3278], ["O", 0.2555, 0.9359, 0.9435], ["O", 0.9731, 0.426, 0.6518], ["O", 0.3291, 0.7764, 0.2977], ["O", 0.8479, 0.5368, 0.2176], ["O", 0.879, 0.0915, 0.8915], ["O", 0.4074, 0.288, 0.2859], ["O", 0.925, 0.7731, 0.1794], ["Si", 0.5459, 0.8622, 0.1976], ["O", 0.8772, 0.8421, 0.4343], ["O", 0.1025, 0.9432, 0.5107], ["O", 0.4989, 0.8627, 0.6082], ["O", 0.6913, 0.4796, 0.0615], ["Lu", 0.2159, 0.2032, 0.0649], ["O", 0.68, 0.1794, 0.3118], ["O", 0.9958, 0.4682, 0.8869], ["O", 0.2375, 0.2887, 0.7103], ["Si", 0.0602, 0.3798, 0.2349], ["Lu", 0.2484, 0.2003, 0.3558], ["O", 0.4527, 0.5005, 0.2097], ["O", 0.9242, 0.1002, 0.5182], ["Si", 0.206, 0.7751, 0.23], ["O", 0.8634, 0.0345, 0.2076], ["Lu", 0.5907, 0.6652, 0.6035], ["O", 0.4347, 0.8524, 0.104], ["O", 0.1692, 0.2919, 0.2179], ["Lu", 0.7733, 0.3988, 0.6247], ["O", 0.9318, 0.8787, 0.7068], ["O", 0.6226, 0.413, 0.342], ["Si", 0.9114, 0.7807, 0.0395], ["O", 0.062, 0.4877, 0.1381], ["O", 0.9307, 0.6344, 0.4749], ["O", 0.0713, 0.4346, 0.3677], ["O", 0.3978, 0.6322, 0.7114], ["O", 0.5212, 0.9114, 0.3304], ["O", 0.4671, 0.9292, 0.8224], ["Lu", 0.3851, 0.1917, 0.5831], ["O", 0.216, 0.6813, 0.1211], ["O", 0.0646, 0.0915, 0.3395], ["O", 0.8083, 0.5398, 0.7593], ["O", 0.3704, 0.0689, 0.4245], ["O", 0.6329, 0.7734, 0.7723], ["Lu", 0.3813, 0.3465, 0.8608], ["Lu", 0.6733, 0.5637, 0.2398], ["Lu", 0.7607, 0.0473, 0.0451], ["Si", 0.6604, 0.2891, 0.4026], ["O", 0.161, 0.9019, 0.167], ["O", 0.6692, 0.0051, 0.7156], ["Lu", 0.2999, 0.881, 0.7624], ["Si", 0.3141, 0.6468, 0.5894], ["O", 0.6063, 0.9826, 0.1469], ["Lu", 0.8563, 0.0551, 0.6938], ["O", 0.5694, 0.3513, 0.9029], ["Lu", 0.4112, 0.6635, 0.1181], ["O", 0.778, 0.2356, 0.706], ["O", 0.3455, 0.3494, 0.0557], ["O", 0.42, 0.6365, 0.492], ["Lu", 0.8859, 0.4306, 0.0536], ["Si", 0.5744, 0.8972, 0.7305], ["O", 0.0765, 0.0495, 0.0187], ["Lu", 0.8241, 0.7439, 0.7949], ["O", 0.1052, 0.7571, 0.3294], ["O", 0.241, 0.7208, 0.8521], ["O", 0.7902, 0.3085, 0.4576], ["O", 0.2899, 0.1753, 0.8943], ["O", 0.9056, 0.653, 0.9772], ["O", 0.0482, 0.8183, 0.9837], ["O", 0.5473, 0.2556, 0.4853], ["Si", 0.1411, 0.9206, 0.0239], ["O", 0.4706, 0.236, 0.7331], ["O", 0.0769, 0.1259, 0.7933], ["O", 0.9376, 0.3096, 0.2128], ["Lu", 0.4667, 0.442, 0.4445], ["Si", 0.0612, 0.0757, 0.4855], ["Lu", 0.3824, 0.8775, 0.4498], ["O", 0.7637, 0.2703, 0.0152], ["O", 0.5576, 0.2986, 0.1266], ["O", 0.7717, 0.7278, 0.6084], ["Si", 0.9508, 0.5177, 0.7606], ["O", 0.3557, 0.1014, 0.1485], ["O", 0.2619, 0.4996, 0.8614], ["Si", 0.6454, 0.3503, 0.0241]]}, "structure_after_r2scan": {"lattice_angstrom": [[11.43, 0.014, -0.132], [0.014, 11.255, 0.45], [-0.132, 0.45, 11.357]], "sites_fractional": [["Si", 0.3306, 0.6368, 0.8361], ["O", 0.8133, 0.868, 0.9853], ["O", 0.4329, 0.6651, 0.9251], ["Si", 0.8114, 0.6899, 0.4738], ["Lu", 0.9818, 0.796, 0.6232], ["Si", 0.4279, 0.3697, 0.1716], ["O", 0.5994, 0.7387, 0.1786], ["Lu", 0.9941, 0.8997, 0.2854], ["Lu", 0.1081, 0.6113, 0.9552], ["O", 0.2001, 0.5686, 0.5661], ["Lu", 0.9911, 0.5912, 0.3124], ["O", 0.2874, 0.0971, 0.6835], ["O", 0.1125, 0.194, 0.5322], ["Lu", 0.6465, 0.2587, 0.8261], ["Lu", 0.1393, 0.3916, 0.5689], ["Lu", 0.4415, 0.0276, 0.96], ["Si", 0.223, 0.1817, 0.7702], ["O", 0.0621, 0.2549, 0.9812], ["Lu", 0.5076, 0.1117, 0.2602], ["O", 0.2854, 0.7891, 0.5747], ["O", 0.9917, 0.6509, 0.7587], ["O", 0.6139, 0.4739, 0.5911], ["O", 0.618, 0.0919, 0.9137], ["Si", 0.0193, 0.1438, 0.9153], ["O", 0.6828, 0.6762, 0.4158], ["O", 0.3154, 0.3319, 0.5071], ["Lu", 0.8751, 0.1603, 0.3351], ["O", 0.2493, 0.9328, 0.9244], ["O", 0.9808, 0.4287, 0.6715], ["O", 0.3434, 0.7657, 0.2745], ["O", 0.844, 0.5382, 0.2247], ["O", 0.8851, 0.1119, 0.8848], ["O", 0.4004, 0.284, 0.2897], ["O", 0.9312, 0.7642, 0.1801], ["Si", 0.5567, 0.8761, 0.175], ["O", 0.9066, 0.7958, 0.4332], ["O", 0.0999, 0.9497, 0.6095], ["O", 0.5243, 0.8454, 0.5671], ["O", 0.6822, 0.4998, 0.0737], ["Lu", 0.2239, 0.1999, 0.0762], ["O", 0.6839, 0.1771, 0.313], ["O", 0.9945, 0.4686, 0.9081], ["O", 0.223, 0.3221, 0.7336], ["Si", 0.063, 0.3651, 0.2427], ["Lu", 0.2581, 0.2013, 0.4003], ["O", 0.4535, 0.5065, 0.198], ["O", 0.9101, 0.0729, 0.5324], ["Si", 0.2146, 0.7591, 0.2187], ["O", 0.8758, 0.0309, 0.2081], ["Lu", 0.5916, 0.6581, 0.5986], ["O", 0.4533, 0.8696, 0.073], ["O", 0.1629, 0.2632, 0.2376], ["Lu", 0.796, 0.4133, 0.5983], ["O", 0.8807, 0.8807, 0.7362], ["O", 0.6194, 0.4113, 0.3496], ["Si", 0.912, 0.7775, 0.0408], ["O", 0.0615, 0.4842, 0.1486], ["O", 0.8855, 0.5671, 0.4701], ["O", 0.0745, 0.4179, 0.373], ["O", 0.389, 0.6123, 0.7078], ["O", 0.5219, 0.9175, 0.3037], ["O", 0.447, 0.9418, 0.7576], ["Lu", 0.4685, 0.1308, 0.6201], ["O", 0.2239, 0.6774, 0.1068], ["O", 0.0714, 0.0414, 0.3834], ["O", 0.8031, 0.5209, 0.7739], ["O", 0.3838, 0.0596, 0.4327], ["O", 0.6239, 0.7748, 0.7615], ["Lu", 0.3697, 0.3628, 0.8618], ["Lu", 0.6711, 0.571, 0.2489], ["Lu", 0.7724, 0.0475, 0.0363], ["Si", 0.6682, 0.2819, 0.4029], ["O", 0.1673, 0.8919, 0.1565], ["O", 0.6382, 0.0155, 0.6667], ["Lu", 0.2588, 0.904, 0.7279], ["Si", 0.3141, 0.6459, 0.5799], ["O", 0.6239, 0.9988, 0.1349], ["Lu", 0.8207, 0.065, 0.7005], ["O", 0.5495, 0.3938, 0.9158], ["Lu", 0.4203, 0.6784, 0.1039], ["O", 0.7686, 0.2482, 0.6956], ["O", 0.3366, 0.3538, 0.0615], ["O", 0.4231, 0.6212, 0.4919], ["Lu", 0.8768, 0.4469, 0.0671], ["Si", 0.5638, 0.8926, 0.6948], ["O", 0.0716, 0.0384, 0.015], ["Lu", 0.7986, 0.7239, 0.815], ["O", 0.12, 0.7343, 0.32], ["O", 0.2229, 0.7313, 0.8174], ["O", 0.8002, 0.2982, 0.4521], ["O", 0.2997, 0.1772, 0.8973], ["O", 0.8932, 0.6503, 0.9859], ["O", 0.0463, 0.8107, 0.9805], ["O", 0.5645, 0.2423, 0.4937], ["Si", 0.1422, 0.9142, 0.0116], ["O", 0.4785, 0.2573, 0.7417], ["O", 0.0914, 0.1278, 0.7933], ["O", 0.9369, 0.3024, 0.2178], ["Lu", 0.4729, 0.425, 0.4707], ["Si", 0.0525, 0.0647, 0.5229], ["Lu", 0.3955, 0.8667, 0.4266], ["O", 0.745, 0.2968, 0.0057], ["O", 0.5514, 0.305, 0.1342], ["O", 0.7881, 0.7113, 0.611], ["Si", 0.9459, 0.5101, 0.7771], ["O", 0.381, 0.0988, 0.1201], ["O", 0.2595, 0.5181, 0.8841], ["Si", 0.6312, 0.377, 0.0343]]}, "run_times": ["r²SCAN and HSE06 on the channel's crystal in our DFT code (8 atoms): 8 s on 16 vCPUs (Intel Xeon).", "melt, quench and vibrations of the glass with PET-MAD, 6 runs (108 atoms): 1,813 to 1,977 s each on 4 vCPUs (AMD EPYC, Intel Xeon).", "r²SCAN relaxation of the glass in our DFT code, 6 runs (108 atoms): 291 to 791 s each on 16 vCPUs (AMD EPYC).", "levels of the glass in our DFT code, once with HSE06 and twice with dielectric-dependent PBE0, 6 runs (108 atoms): 370 to 721 s each on 16 vCPUs (AMD EPYC, Intel Xeon).", "melt and quench of the insulator on the channel with PET-MAD, 10 runs (280 atoms): 692 to 1,632 s each on 16 vCPUs (AMD EPYC, Intel Xeon).", "r²SCAN relaxation of the stack in our DFT code, 10 runs (376 atoms): 277 to 539 s each on 16 vCPUs (AMD EPYC, Intel Xeon)."]}